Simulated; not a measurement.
{"formula": "AgCd2InS4", "space_group": "I-42m", "property": "point defect", "of": {"defect": "N on S's site"}, "method": {"name": "DD-RSH-CAM supercell at one k-point, with the atoms held where r²SCAN+rVV10 left them after a search in PBEsol, and corrected for its size", "program": "VASP 6.6.1, with our DFT code for the band gap and the permittivities, and pydefect 0.10.1 for the correction", "known_error": "Four deep acceptors' levels were 0.4 to 1.2 eV deeper than measured."}, "notes": ["Charges from +3 to −1 were calculated, in a supercell of 48 atoms whose images lie 10.9 Å apart. There, at one mean-value k-point, away from Γ, VASP relaxed 16 defect structures with PBEsol, and then, with r²SCAN+rVV10, the best at each charge that the defect held. A relaxation stops, often at its first step in the second functional, once it is predicted to gain under 4 meV more in the first or 8 meV in the second, and that gain is counted. One that runs out of steps may have up to 50 meV left. The size correction (after Kumagai and Oba) uses a static permittivity of 9.1 to 9.3 by axis.", "Only the nearest neighbours are listed, so longer bonds may be left out.", "The remaining notes are on the crystal's structure and ground state.", "r²SCAN+rVV10 puts Cu's and Ag's filled d levels too high, so such a compound's gap is typically 0.6 to 1.1 eV too narrow, and can close."], "caution": "Some of these results are doubtful; see the notes after them.", "structure": {"cell": {"a": 5.864, "c": 11.463}, "sites": [["Ag", "2a", 0, 0, 0], ["Cd", "4d", 0, 0.5, 0.25], ["In", "2b", 0, 0, 0.5], ["S", "8i", 0.2444, 0.2444, 0.377]], "relaxed_in": "r²SCAN+rVV10", "starting_structure": "a calculated one from the Alexandria database"}, "values": {"host_band_gap_eV": 2.3, "stable_charges": null, "transition_levels": [{"charges": "+2/0", "above_valence_band_eV": null, "below_conduction_band_eV": null}, {"charges": "0/-1", "above_valence_band_eV": 1.08, "below_conduction_band_eV": 1.22}]}, "ground_state": {"method": "r²SCAN+rVV10", "program": "our DFT code", "energy_above_hull_meV_per_atom": 5, "magnetic_order": "none"}, "notes_on_the_results": {"notes": ["VASP then ran DD-RSH-CAM on six of the defect's structures and on the perfect cell, with the atoms held. Those are the states that were stable in r²SCAN or might become so, and the hybrid hasn't tested any other charge. The valence-band top is the perfect cell's highest level, moved by r²SCAN's step from its k-point to the true top, and the gap of 2.3 eV is DD-RSH-CAM's by our DFT code. DD-RSH-CAM's share of exact exchange falls from 100% at short range to 17% at long range, which is the inverse of the crystal's electronic permittivity, and is half way between at 0.4 Å.", "At a charge of +1 it was run only without spin, between two states that have spin. So a lower state there may have been missed, and the level that skips it isn't settled.", "As the Fermi level rises through the gap, the defect's charge seems to go from +2 to 0, then −1. (+2/0) isn't settled, and came out 0.26 eV above the valence-band top and 2.04 eV below the conduction-band bottom. It takes more than one electron at once (negative U), and there the charge +1 lies 0.35 eV higher. (0/−1) lies 1.08 eV above the valence-band top and 1.22 eV below the conduction-band bottom.", "Counting from the valence-band top, the study from r²SCAN+rVV10's energies, in HSE06's gap of 1.8 eV, has (0/−1) at 0.69 eV. That puts (0/−1) 1.07 eV below HSE06's conduction-band bottom.", "At a charge of −1, it has 1 In at 2.08 Å, 2 Cd at 2.17 Å and 1 Ag at 2.23 Å, where S had 1 In at 2.47 Å, 2 Cd at 2.53 Å and 1 Ag at 2.55 Å. At a charge of 0, with one unpaired electron and 67% of the atoms' spin on one N, it has 1 In at 2.12 Å, 1 Ag at 2.20 Å and 2 Cd at 2.22 Å, where S had 1 In at 2.47 Å, 2 Cd at 2.53 Å and 1 Ag at 2.55 Å. At a charge of +2, with one unpaired electron and 54% of the atoms' spin on one N, it has 1 S at 1.70 Å, 1 In at 2.17 Å, 1 Ag at 2.28 Å and 1 Cd at 2.32 Å, where S had 1 In at 2.47 Å, 2 Cd at 2.53 Å and 1 Ag at 2.55 Å (of which 1 Cd is now 4.43 Å away), and lies 1.3 Å off the site, and one S atom has moved 1.1 Å towards the defect's site.", "At a charge of +2, DD-RSH-CAM leaves a force of 1.0 eV/Å, net of any in the perfect cell, on an atom, so that state might gain up to some tenths of an eV by relaxing.", "That near the valence-band top, and at so high a charge, (+2/0) may not lie in the gap at all, given the error of the correction for the cell's size."]}, "run_times": {"this_property": ["Our DFT code, r²SCAN DFPT permittivity and Born charges with their ground state (8 atoms, 147 k-points, 8×8×8 k-mesh for the density and further k-points of its own for the field's response): 34 s on 16 vCPUs (AMD EPYC).", "Our DFT code, RPA@r²SCAN dielectric matrix at one q-point with its ground state (8 atoms, 4 k-points, 822 empty bands, 150 eV screening cutoff): 16 s on 16 vCPUs (AMD EPYC).", "Our DFT code, DD-RSH-CAM single point (8 atoms, 75 k-points): 41 s on 16 vCPUs (AMD EPYC).", "Our DFT code, r²SCAN single point, 2 runs (8 atoms): 9 s (75 k-points) and 10 s (200 k-points) on 4 vCPUs (AMD EPYC).", "Our DFT code, r²SCAN single point with band energies, 3 runs (8 atoms): from 7 s (75 k-points, bands at 3 k-points) to 15 s (75 k-points, bands at 49 k-points) on 4 vCPUs (AMD EPYC), summing to 32 s.", "Our DFT code, HSE06 single point (8 atoms, 75 k-points): 25 s on 16 vCPUs (AMD EPYC).", "Our DFT code, r²SCAN DFPT Γ-point phonons, permittivity and Born charges with their ground state (8 atoms, 147 k-points, 8×8×8 k-mesh for the density and further k-points of its own for the field's response): 71 s on 16 vCPUs (AMD EPYC).", "pydefect, finite-size charge corrections, 26 runs: 2 to 3 s each on 4 vCPUs, summing to 62 s.", "Its runs, timed or not, include those on the perfect crystal, and the semilocal search for the defect's structures."]}}